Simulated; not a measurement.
{"formula": "TlAlGeS3", "space_group": "P2_1/m", "property": "point defect", "of": {"defect": "Al vacancy"}, "method": {"name": "r²SCAN supercell at one k-point, searched from several starting structures in PBEsol, corrected for its size, and set against HSE06's band edges", "program": "VASP 6.6.1, with our DFT code for the band edges and the permittivity, and pydefect 0.10.1 for the correction"}, "notes": ["Charges from +1 to −3 were calculated, in a supercell of 48 atoms whose images lie 10.5 Å apart. There, at one mean-value k-point, away from Γ, VASP relaxed 32 defect structures with PBEsol, and then, with r²SCAN, the best at each charge that the defect held. A relaxation stops, often at its first step in the second functional, once it is predicted to gain under 4 meV more in the first or 8 meV in the second, and that gain is counted. One that runs out of steps may have up to 50 meV left. The size correction (after Kumagai and Oba) uses a static permittivity of 14 to 29 by axis.", "The remaining notes are on the crystal's structure and ground state.", "With spin–orbit coupling a gap in r²SCAN is usually too narrow, so it needn't be nearer the real one than the gap without."], "caution": "Some of these results are doubtful; see the notes after them.", "values": {"host_band_gap_eV": 1.11, "stable_charges": [0, -1, -3], "further_charges_may_be_stable": true, "transition_levels": [{"charges": "0/-1", "above_valence_band_eV": 0.01, "below_conduction_band_eV": 1.1, "kind": "shallow acceptor"}, {"charges": "-1/-3", "above_valence_band_eV": 0.14, "below_conduction_band_eV": 0.97}], "formation_energy_with_fermi_level_at_valence_band_top_eV": {"+1": 2.52, "0": 1.83, "-1": 1.84, "-3": 2.11}, "formation_energy_with_fermi_level_in_mid_gap_eV": 0.45, "growth_for_these_energies": {"favours_the_defect": "most", "chemical_potentials_from_elements_at_0_K_eV": {"Al": -2.3}, "in_equilibrium_with": ["the phases into which the crystal would decompose, in its place", "elemental Ge", "solid Tl₃Al₇S₁₂ from the Materials Project", "solid TlAlS₂ from the Materials Project", "solid Tl₂Ge₂S₅ from the Materials Project"]}}, "structure": {"cell": {"a": 8.073, "b": 3.593, "c": 10.081, "beta": 110.19}, "sites": [["Tl", "2e", 0.2228, 0.25, 0.2556], ["Al", "2e", 0.6257, 0.25, 0.1481], ["Ge", "2e", 0.1456, 0.25, 0.5592], ["S", "2e", 0.152, 0.25, 0.7917], ["S", "2e", 0.5937, 0.25, 0.9055], ["S", "2e", 0.6422, 0.25, 0.3962]], "relaxed_in": "r²SCAN", "starting_structure": "a calculated one from the Open Quantum Materials Database"}, "ground_state": {"method": "r²SCAN", "program": "our DFT code", "energy_above_hull_meV_per_atom": 59, "magnetic_order": "none"}, "notes_on_the_results": {"notes": ["Aligned by the mean electrostatic potential, HSE06's valence-band top lies 0.13 eV below r²SCAN's, and its conduction-band bottom 0.08 eV above r²SCAN's, whose gap is 0.90 eV with the supercell's settings. These values leave out spin–orbit coupling, which narrows the ground state's gap by 0.20 eV. Unless it is said below, a deep level stays put while those edges move, so its depth changes by that edge's shift.", "The level (0/−1) is shallow: no deeper state of its hole was found by a search that began in PBEsol, and a hydrogen-like model with a calculated band mass of 0.47 free-electron masses binds it by roughly 0.014 eV. The level (−1/−3) takes more than one electron at once, but there the charge −2 lies 0.02 eV higher by a hydrogen-like estimate, so near that a negative U isn't shown. No positive state was found to be stable in the gap (though the crossing (+1/−1) lies only 0.34 eV inside the valence band). At a charge of −1 the hole has a wide orbital made of the band's own states, so that hole's energy is counted from the valence-band top, and moves with it from r²SCAN to HSE06.", "At a charge of −3, its 6 nearest S (at first 2.37 to 2.46 Å away) move by 0.1 to 0.4 Å outwards. At a charge of −1, its 6 nearest S (at first 2.37 to 2.46 Å away) move by 0.1 to 0.4 Å outwards.", "At a charge of +1 it or the atoms near it can rearrange, but the best such structure that was found misses being stable by 0.69 eV where it comes nearest: its 6 nearest S (at first 2.37 to 2.46 Å away) move by up to 0.4 Å outwards and 0.5 Å inwards, and two S have formed a bond of 2.13 Å.", "These energies put the crystal 59 meV per atom above its competing phases of other formulas, so it is taken as level with them, which narrows the chemical potentials' range or fixes them.", "At a charge of −1 at least one starting structure didn't settle, or rearranged the whole cell, and is left out. At a charge of −1 or above, the vacancy's holes can bond the anions around it in many ways. So further starting structures brought those anions together, or moved one towards the empty site. The most promising new structures, if any, were also relaxed in r²SCAN, and count where it finds them clearly lower. A still lower one isn't ruled out.", "With the Fermi level at the valence-band top, Ge on Al's site and a distant vacancy of Ge together cost 0.6 eV less, so there this vacancy may turn into such a pair.", "With the Fermi level less than 0.41 eV below the conduction-band bottom its energy is below zero, so it would form until it had pushed the Fermi level back. No growth is in equilibrium with so unstable a crystal. Its own atoms' chemical potentials are on average 0.06 eV higher than those that are used, and one element's may be many times that, which would shift the formation energies, but not the levels.", "The remaining notes are on the crystal's structure and ground state.", "Without spin–orbit coupling, a narrow gap in r²SCAN of a compound of Sb, Te, Hg or Tl can be too wide as well as too narrow."], "on_the_method": {"known_error": "This sort of defect wasn't checked systematically, but donors' levels deeper than 0.1 eV were 0.4 eV from measured ones on average, and anion vacancies' 0.6 eV; formation energies were 0.5 eV off for Schottky and Frenkel pairs, nearly all in halides, and a like calculation of neutral oxygen vacancies was 0.8 eV off."}}, "run_times": {"this_property": ["Our DFT code, r²SCAN single point, 2 runs (12 atoms): 10 s (40 k-points) and 19 s (144 k-points) on 4 vCPUs (Intel Xeon).", "Our DFT code, HSE06 single point with band energies (12 atoms, 70 k-points, bands at 5 k-points): 5.9 min on 16 vCPUs (Intel Xeon).", "Our DFT code, r²SCAN single point with band energies (12 atoms, 70 k-points, bands at 4 k-points): 11 s on 4 vCPUs (Intel Xeon).", "Our DFT code, r²SCAN DFPT Γ-point phonons, permittivity and Born charges with their ground state (12 atoms, 72 k-points, further k-points of its own for the field's response): 58 s on 16 vCPUs (AMD EPYC).", "Our DFT code, r²SCAN DFPT Γ-point phonons with their ground state (12 atoms, 336 k-points): 74 s on 16 vCPUs (Intel Xeon).", "pydefect, finite-size charge corrections, 35 runs: 2 to 3 s each on 4 vCPUs (AMD EPYC), summing to 87 s.", "Its runs, timed or not, include those on the perfect crystal, and any on an element, but not those behind its hull of competing phases."]}}